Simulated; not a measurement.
{"formula": "YAg2GaS4", "space_group": "P1", "property": "point defect", "of": {"defect": "Ag vacancy", "site": ["Ag", "1a", 0.2212, 0.9388, 0.4368]}, "method": {"name": "r²SCAN supercell at one k-point, searched from several starting structures in PBEsol, corrected for its size, and set against HSE06's band edges", "program": "VASP 6.6.1, with our DFT code for the band edges and the permittivity, and pydefect 0.10.1 for the correction", "known_error": "This sort of defect wasn't checked systematically, but donors' levels deeper than 0.1 eV were 0.4 eV from measured ones on average, and anion vacancies' 0.6 eV, and localised holes were up to 0.8 eV too deep; formation energies were 0.5 eV off for Schottky and Frenkel pairs, nearly all in halides, and a like calculation of neutral oxygen vacancies was 0.8 eV off."}, "notes": ["Only the nearest neighbours are listed, so longer bonds may be left out.", "The remaining notes are on the crystal's structure and ground state.", "r²SCAN puts Cu's and Ag's filled d levels too high, so such a compound's gap is typically 0.6 to 1.1 eV too narrow, and can close."], "caution": "Some of these results are doubtful; see the notes after them.", "structure": {"cell": {"a": 7.535, "b": 7.786, "c": 7.801, "alpha": 103.25, "beta": 109.99, "gamma": 112.96}, "sites": [["Ag", "1a", 0, 0, 0], ["Ag", "1a", 0.2212, 0.9388, 0.4368], ["Ag", "1a", 0.4782, 0.1818, 0.1636], ["Ag", "1a", 0.7244, 0.4127, 0.9578], ["Y", "1a", 0.3793, 0.5927, 0.9736], ["Y", "1a", 0.8565, 0.0787, 0.4417], ["Ga", "1a", 0.4332, 0.5495, 0.5205], ["Ga", "1a", 0.9695, 0.5799, 0.5732], ["S", "1a", 0.2873, 0.372, 0.1832], ["S", "1a", 0.3479, 0.3088, 0.6533], ["S", "1a", 0.3521, 0.7784, 0.6914], ["S", "1a", 0.4241, 0.8868, 0.2559], ["S", "1a", 0.812, 0.7776, 0.6268], ["S", "1a", 0.8255, 0.7899, 0.1558], ["S", "1a", 0.8793, 0.3556, 0.2738], ["S", "1a", 0.929, 0.3911, 0.7578]], "relaxed_in": "r²SCAN", "starting_structure": "a calculated one from the Alexandria database"}, "values": {"host_band_gap_eV": 1.76, "stable_charges": [0, -1], "further_charges_may_be_stable": true, "transition_levels": [{"charges": "0/-1", "above_valence_band_eV": 0.55, "below_conduction_band_eV": 1.2, "kind": "hole localised at the defect"}], "formation_energy_with_fermi_level_at_valence_band_top_eV": {"+1": 1.02, "0": 0.44, "-1": 1.0}, "formation_energy_with_fermi_level_in_mid_gap_eV": 0.12, "growth_for_these_energies": {"favours_the_defect": "most", "chemical_potentials_from_elements_at_0_K_eV": {"Ag": -0.24}, "in_equilibrium_with": ["the phases into which the crystal would decompose, in its place", "elemental S", "solid YAgS₂ (structure by analogy)", "solid Y₂S₃ (structure by analogy)"]}, "opposite_growth": {"chemical_potentials_from_elements_at_0_K_eV": {"Ag": 0.0}, "in_equilibrium_with": ["the phases into which the crystal would decompose, in its place", "elemental Ag"], "adds_to_formation_energy_eV": 0.24}, "unpaired_electrons": {"0": 1, "-1": 0}}, "ground_state": {"method": "r²SCAN", "program": "our DFT code", "energy_above_hull_meV_per_atom": 92, "magnetic_order": "none"}, "notes_on_the_results": {"notes": ["Charges from +1 to −1 were calculated, in a supercell of 64 atoms whose images lie 12.2 Å apart. There, at one mean-value k-point, away from Γ, VASP relaxed eleven defect structures with PBEsol, and then, with r²SCAN, the best at each charge that the defect held. A relaxation stops, often at its first step in the second functional, once it is predicted to gain under 4 meV more in the first or 8 meV in the second, and that gain is counted. One that runs out of steps may have up to 50 meV left. The size correction (after Kumagai and Oba) uses a static permittivity of 10.6 to 13.5 by axis. Of three sites it is on the one that is lowest at a charge of −1, by 0.15 and 0.31 eV in PBEsol. Its other charges were started only there, and on another site its levels may differ. Of the four sites that Ag has, only three were calculated.", "Aligned by the mean electrostatic potential, HSE06's valence-band top lies 0.44 eV below r²SCAN's, and its conduction-band bottom 0.18 eV above r²SCAN's, whose gap is 1.14 eV with the supercell's settings. Unless it is said below, a deep level stays put while those edges move, so its depth changes by that edge's shift.", "At the level (0/−1) the hole is localised on and around one Ag (one with 3 S neighbours). Its energy is taken from the orbital that it empties, in the distorted cell with that orbital filled, since r²SCAN would spread it out, and moves with the valence-band top from r²SCAN to HSE06. In our tests holes that spread this far over their neighbours came out 0.2 to 0.3 eV too deep in a cell of the usual size. It isn't known whether the defect can turn positive, since no starting structure put a second hole into the first one's distortion.", "At a charge of −1, its 4 nearest S (at first 2.49 to 2.69 Å away) move by up to 0.1 Å outwards and 0.1 Å inwards. At a charge of 0 the defect has the localised hole. 32% of its orbital is on one Ag, with 41% in all on three S nearby. The Ag's 3 bonds to S, of 2.46 to 2.49 Å, shorten by between 0.01 and 0.13 Å. The Ag moves 0.54 Å relative to those neighbours.", "At a charge of +1 it or the atoms near it can rearrange, but the best such structure that was found misses being stable by 0.58 eV where it comes nearest: one S atom nearby moves 1.0 Å towards the site, and then has 1 S at 2.13 Å and 1 Ga at 2.38 Å, while one other S atom moves 0.8 Å.", "These energies put the crystal 92 meV per atom above its competing phases of other formulas, so it is taken as level with them, which narrows the chemical potentials' range or fixes them.", "The following capture's numbers are only for information, and aren't settled, since the carrier is loosely trapped, and in GaN such a one's emission came out 0.8 eV too low. At a charge of 0 the defect can capture an electron from the conduction-band bottom, which frees 1.20 eV. The atoms then move, by 8.6 amu^½ Å in mass-weighted distance, and give 0.38 eV to phonons, so the emission peaks at 0.83 eV. Of that relaxation, 0.12 eV is the correction for the cell's size, mostly for the ions' polarisation beyond it. The motion and its forces are only those within the cell. By the forces that set off that motion, the phonons' mean energy is 27 meV, and so the Huang–Rhys factor is 14. That makes the band 0.24 eV wide at half its height in the cold, and 0.34 eV at 300 K. The two states' parabolas cross 0.45 eV up, which is the classical barrier to capture without light. Any error in HSE06's gap passes into these energies.", "With the Fermi level less than 0.76 eV below the conduction-band bottom its energy is below zero, so it would form until it had pushed the Fermi level back. No growth is in equilibrium with so unstable a crystal. Its own atoms' chemical potentials are on average 0.09 eV higher than those that are used, and one element's may be many times that, which would shift the formation energies, but not the levels."]}, "run_times": {"this_property": ["Our DFT code, r²SCAN single point (16 atoms, 3×3×3 k-mesh): 25 s on 4 vCPUs (Intel Xeon).", "Our DFT code, HSE06 single point (16 atoms, 48 k-points): 3.5 min on 32 vCPUs (Intel Xeon).", "Our DFT code, r²SCAN single point with band energies (16 atoms, 4×4×4 k-mesh, bands at 4 k-points): 21 s on 16 vCPUs (Intel Xeon).", "Our DFT code, r²SCAN DFPT Γ-point phonons, permittivity and Born charges with their ground state (16 atoms, 4×4×4 k-mesh, further k-points of its own for the field's response): 5.7 min on 16 vCPUs (Intel Xeon).", "pydefect, finite-size charge corrections, 14 runs: 2 to 3 s each on 4 vCPUs (AMD EPYC), summing to 38 s.", "Its runs, timed or not, include those on the perfect crystal, and any on an element, but not those behind its hull of competing phases."]}}